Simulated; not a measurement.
{"formula": "Ti2V2Mo3", "space_group": "C2/m", "property": "relaxed structure and formation energy", "method": {"name": "r²SCAN", "program": "dft", "known_error": "On magnetic metals in our tests, it missed measured formation enthalpies by 0.08 eV per atom and volumes by 2% on average. Its competing phases and elements may have used any of our builds. Put on one zero, their energies agreed within 0.13 meV per atom in nine of ten, but about one magnetic run in fifty ended in another state."}, "notes": ["A learned potential took the relaxation's first steps, and DFT finished it. No distortion of lower symmetry was looked for, except any that an order of spins or orbitals brings, so the crystal may be unstable against one.", "The hull is built from a list of measured and predicted phases of these elements, in the same method. Most of those were relaxed by a learned potential and then loosely by DFT, which in a few left the potential's cell as it was.", "In our tests the cohesive energies of 22 transition metals missed by 0.4 eV per atom on average, and a compound carries its elements' errors in proportion.", "The states at the Fermi level are averaged over about 0.1 eV.", "A label such as Mo1 counts that element's sites, in the structure's order.", "The formation energy is relative to ω-Ti (lower in r²SCAN than its usual form), bcc V and bcc Mo.", "Our list of phases has no other structure of this formula, so none was compared."], "caution": "Some of these results are doubtful; see the notes after them.", "structure": {"cell": {"a": 9.941, "b": 3.133, "c": 6.967, "beta": 98.29}, "sites": [["Ti", "4i", 0.4289, 0, 0.2923], ["V", "4i", 0.1532, 0, 0.4214], ["Mo", "2a", 0, 0, 0], ["Mo", "4i", 0.2896, 0, 0.86]], "relaxed_in": "r²SCAN", "before_relaxation": {"source": "a calculated one from the Alexandria database", "space_group": "C2/m", "cell": {"a": 9.965, "b": 3.134, "c": 6.959, "beta": 98.45}, "sites": [["Ti", "4i", 0.4319, 0, 0.2941], ["V", "4i", 0.1588, 0, 0.4224], ["Mo", "2a", 0, 0, 0], ["Mo", "4i", 0.2879, 0, 0.8574]]}}, "values": {"formation_energy_eV_per_atom": -0.07, "energy_above_hull_meV_per_atom": 45, "cohesive_energy_eV_per_atom": 5.16, "band_gap_eV": 0.0, "states_at_fermi_level_per_eV_per_atom": 0.91, "unenhanced_sommerfeld_coefficient_mJ_per_K2_per_mol_of_atoms": 2.15, "density_g_per_cm3": 7.51, "volume_Å3_per_atom": 15.34, "magnetic_order": "antiferromagnetic", "kind_of_order_is_decided_in_this_method": true, "net_moment_μB_per_formula_unit": 0.0, "dimensions_of_bonding": 3, "is_polar": false, "nearest_neighbours_Å": {"V–V": 2.6, "V–Mo": 2.64, "Mo–Mo": 2.68, "Ti–Mo": 2.74}, "neighbours": {"Ti": "6 Mo (2 at 2.74, 2 at 2.76 and 2 at 3.13 Å), 5 V (2 at 2.75, 2 at 2.77 and 1 at 3.01 Å) and 3 Ti (1 at 3.03 and 2 at 3.13 Å)", "V": "4 V (2 at 2.60 and 2 at 3.13 Å), 4 Mo (2 at 2.64, 1 at 3.11 and 1 at 3.16 Å) and 5 Ti (2 at 2.75, 2 at 2.77 and 1 at 3.01 Å)", "Mo1": "8 Mo (4 at 2.68, 2 at 3.13 and 2 at 3.17 Å), 4 Ti at 2.74 Å and 2 V at 3.11 Å", "Mo2": "3 V (2 at 2.64 and 1 at 3.16 Å), 7 Mo (4 at 2.68 to 2.71 and 3 at 3.13 to 3.17 Å) and 4 Ti (2 at 2.76 and 2 at 3.13 Å)"}, "lowest_mixture_of_other_formulas": [{"formula": "V3Mo2", "space_group": "R-3m", "share_of_atoms": 0.476, "formation_energy_eV_per_atom": -0.121, "structure_is_by_analogy": true}, {"formula": "Ti3Mo2", "space_group": "R-3m", "share_of_atoms": 0.417, "formation_energy_eV_per_atom": -0.101, "structure_is_by_analogy": true}, {"formula": "TiMo2", "space_group": "I4/mmm", "share_of_atoms": 0.107, "formation_energy_eV_per_atom": -0.147, "structure_is_from": "OQMD"}], "energy_above_that_mixture_meV_per_atom": 45}, "notes_on_the_results": {"notes": ["Only some starts reach its moments, and DFT often gives such a metal moments that the real one lacks, so this one's may not be real.", "In its magnetic order, a distortion strains the crystal by up to 0.7% and shifts atoms by up to 0.02 Å, which is averaged out in the structure that is given."]}, "run_times": {"relaxation_and_ground_state": ["The learned potential PET-OMat, first guess at the structure, which DFT may not use (7 atoms): 9 s on 4 vCPUs (AMD EPYC).", "r²SCAN single point, 21 runs (7 atoms): from 9 s (400 k-points, light settings) to 45 s (375 k-points, spin-polarised, light settings) on 4 vCPUs (AMD EPYC), summing to 7.7 min.", "r²SCAN single point, 20 runs: from 12 s (14 atoms, 200 k-points, light settings) to 67 s (7 atoms, 960 k-points, spin-polarised) on 16 vCPUs, summing to 9.8 min.", "r²SCAN relaxation, 4 runs: from 10 s (7 atoms, 384 k-points, 6 steps) to 1.9 min (14 atoms, 196 k-points, spin-polarised, 10 steps) on 16 vCPUs, summing to 3.7 min.", "r²SCAN single point with band energies, 2 runs (14 atoms, 480 k-points, bands at 277 k-points, spin-polarised): 1.9 min each on 16 vCPUs (AMD EPYC).", "Together these used 5.1 vCPU-hours."]}}